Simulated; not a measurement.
{"formula": "CaFeIrSi2", "space_group": "I-4m2", "property": "Bader charges", "method": {"name": "r²SCAN, with Bader's analysis of the density", "program": "our DFT code", "known_error": "In our tests on over 100 crystals, our DFT code's and VASP's mean charges of an element differed by 0.01 e in the median, and by about 0.3 e at most, in perchlorates, where our DFT code's match a calculation with all the electrons."}, "notes": ["A Bader charge is not an oxidation state: in a salt it's usually smaller, and in an alloy it also counts how the atoms share the space.", "Our own script averages the atoms' charges, and gives any maximum of the density on a bond between two like atoms of a non-metal or metalloid to those atoms.", "Electrons between the atoms, as in an electride, count as an atom's unless the density has a maximum there.", "The values leave out spin–orbit coupling.", "The remaining notes are on the crystal's structure and ground state.", "r²SCAN puts the magnetic metals Cr, Fe and Co too low in energy beside many of their compounds, so one that has been made can seem unstable, most of all where that element is among its competing phases.", "r²SCAN can give a metal moments that are too large, or that the real one lacks, and can choose the wrong order."], "caution": "The crystal's structure or ground state is in some doubt; see the notes after the results.", "structure": {"cell": {"a": 4.008, "c": 10.112}, "sites": [["Ca", "2a", 0, 0, 0], ["Fe", "2c", 0, 0.5, 0.25], ["Ir", "2d", 0, 0.5, 0.75], ["Si", "4e", 0, 0, 0.375]], "relaxed_in": "r²SCAN", "starting_structure": "a calculated one, made by putting other elements into a structure from the Materials Project or the Crystallography Open Database and relaxing it with the learned potential PET-OMat"}, "values": {"mean_charges_e": {"Ca": 1.39, "Fe": 0.12, "Ir": -1.95, "Si": 0.22}, "mean_basin_volumes_Å3": {"Ca": 12.6, "Fe": 13.2, "Ir": 24.3, "Si": 15.6}}, "ground_state": {"method": "r²SCAN", "program": "our DFT code", "energy_above_hull_meV_per_atom": 23, "magnetic_order": "antiferromagnetic"}, "notes_on_the_results": {"notes": ["The remaining notes are on the crystal's structure and ground state.", "In its magnetic order, a distortion strains the crystal by up to 0.6% and shifts atoms by up to 0.02 Å, which is averaged out in the structure that is given."]}, "run_times": {"this_property": ["Our DFT code, r²SCAN single point with Bader charges (10 atoms, 576 k-points, spin-polarised): 64 s on 16 vCPUs (AMD EPYC)."]}}